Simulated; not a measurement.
{"material": "amorphous Ga₂Ti₂O₇ on monolayer MoSe₂", "family": "amorphous insulators on monolayer channels", "design": {"channel": "MoSe2", "host": "Ga", "guest": "Ti", "share": 0.5, "nitrogen": 0}, "what": "one cell of amorphous Ga₂Ti₂O₇", "formula": "Ga20Ti20O70", "method": "Quenched from the melt with the learned potential PET-MAD, which also gave the vibrations, and relaxed with its cell in r²SCAN (our DFT code). The gap with vibrations is from one snapshot, so its difference from the gap at rest is noisy. A gap is at Γ. It passes over one filled level for every 20 anions, and up to as many empty ones that are spread over fewer than ten atoms. The optical permittivity is from r²SCAN in VASP.", "check_against_measurements": {"summary": "This method failed its check, against 20 barriers for holes by photoemission on MoS₂ and WS₂ of one or more layers. A change of insulator was 1.31 eV off (root mean square), where 0.5 was allowed and predicting no change gives 1.28. The values were 1.0 eV off, and the worst, one each of TiO₂ and ZnO, 2.5 eV. Three changes of channel on silica were 0.95 eV off, against 0.57. Six conduction edges by internal photoemission were from 0.4 eV too low to 1.4 eV too high. These figures are from before hydrogen was tethered to the anions in the melt. The channel's gap, which the barrier for electrons subtracts, is unchecked, as are the density, the permittivity and the bonds.", "properties": {}}, "caveats": ["By our own rule, a cell is partly crystallised if its cations' strongest Bragg peak is over half a perfect crystal's. Glassy ones have 0.15 to 0.4 of it, and some lie between.", "The hybrid's gaps of these glasses can miss those of real films by about 2 eV either way. Silica's is 9.9 eV against a measured 8.9 (Afanas'ev and Stesmans, 2000)."], "quench_ps": 14.4, "partly_crystallised": false, "density_g_cm3": 3.902, "optical_permittivity_zz": 3.766, "gap_ev": {"r2scan": 3.473, "hse06": 4.728, "dielectric_dependent_pbe0": 5.654, "dielectric_dependent_pbe0_with_vibrations": 5.38}, "cations": {"Ga": {"anions_around": 4.1, "median_bond_angstrom": 1.853}, "Ti": {"anions_around": 5.3, "median_bond_angstrom": 1.944}}, "largest_force_left_ev_angstrom": 0.034, "structure_from_learned_potential": {"lattice_angstrom": [[11.317, 0.0, 0.0], [0.0, 11.317, 0.0], [0.0, 0.0, 11.317]], "sites_fractional": [["Ti", 0.3536, 0.5764, 0.3581], ["O", 0.9566, 0.875, 0.9028], ["O", 0.288, 0.4291, 0.3905], ["Ti", 0.6407, 0.9022, 0.3053], ["Ga", 0.8675, 0.7407, 0.8828], ["Ti", 0.5026, 0.1796, 0.3765], ["O", 0.7916, 0.7175, 0.5006], ["Ga", 0.2619, 0.3112, 0.2741], ["Ga", 0.0112, 0.4691, 0.5591], ["O", 0.2153, 0.7332, 0.7063], ["Ga", 0.7219, 0.5144, 0.0028], ["O", 0.2312, 0.9737, 0.2719], ["O", 0.3871, 0.384, 0.6773], ["Ga", 0.2287, 0.0882, 0.8917], ["Ga", 0.0349, 0.257, 0.8688], ["Ga", 0.4672, 0.5397, 0.9368], ["O", 0.8749, 0.1277, 0.5558], ["O", 0.6193, 0.515, 0.602], ["Ga", 0.3512, 0.285, 0.7954], ["O", 0.4805, 0.6045, 0.7879], ["O", 0.1207, 0.5447, 0.0784], ["O", 0.2481, 0.6697, 0.2707], ["O", 0.2006, 0.2481, 0.8639], ["Ti", 0.0949, 0.8961, 0.0105], ["O", 0.384, 0.8774, 0.6504], ["O", 0.9262, 0.8915, 0.662], ["Ga", 0.5039, 0.0402, 0.8728], ["O", 0.9904, 0.1119, 0.9335], ["O", 0.7952, 0.9835, 0.3335], ["O", 0.8655, 0.4493, 0.9629], ["O", 0.897, 0.4306, 0.2036], ["O", 0.3375, 0.1787, 0.3303], ["O", 0.1427, 0.0783, 0.4757], ["O", 0.7765, 0.7853, 0.2566], ["Ti", 0.7271, 0.1097, 0.6659], ["Ti", 0.7781, 0.8231, 0.6145], ["O", 0.1555, 0.511, 0.6081], ["O", 0.7642, 0.7425, 0.7588], ["O", 0.5985, 0.7822, 0.6382], ["O", 0.0261, 0.8378, 0.3547], ["Ga", 0.804, 0.5597, 0.4734], ["O", 0.7959, 0.68, 0.0127], ["O", 0.4918, 0.553, 0.2963], ["O", 0.1042, 0.3204, 0.2741], ["Ti", 0.2218, 0.4216, 0.9904], ["Ti", 0.4885, 0.8226, 0.0283], ["O", 0.6975, 0.5477, 0.1684], ["O", 0.7079, 0.9708, 0.5643], ["Ti", 0.1727, 0.8261, 0.3037], ["O", 0.0736, 0.3349, 0.0134], ["Ga", 0.9833, 0.4545, 0.0755], ["O", 0.3856, 0.3777, 0.9238], ["O", 0.4836, 0.3173, 0.4722], ["Ga", 0.6149, 0.4491, 0.2682], ["O", 0.2017, 0.2736, 0.5859], ["O", 0.9748, 0.6231, 0.8235], ["Ti", 0.0614, 0.1841, 0.5663], ["O", 0.5748, 0.053, 0.2584], ["O", 0.1815, 0.751, 0.9334], ["O", 0.409, 0.8953, 0.8902], ["O", 0.3629, 0.6207, 0.5111], ["O", 0.1571, 0.959, 0.8155], ["O", 0.5772, 0.0366, 0.7218], ["Ga", 0.9058, 0.8817, 0.2609], ["O", 0.1138, 0.798, 0.1393], ["O", 0.3509, 0.791, 0.0988], ["O", 0.0446, 0.1332, 0.7179], ["O", 0.508, 0.1705, 0.0081], ["O", 0.1989, 0.0116, 0.0317], ["Ga", 0.2842, 0.854, 0.7964], ["Ti", 0.6179, 0.6249, 0.72], ["Ti", 0.6205, 0.3604, 0.5419], ["Ti", 0.8762, 0.4885, 0.7923], ["O", 0.6776, 0.2672, 0.6624], ["O", 0.5766, 0.8195, 0.1775], ["Ga", 0.8915, 0.0856, 0.055], ["Ti", 0.2768, 0.4096, 0.5658], ["O", 0.2574, 0.8537, 0.4489], ["Ga", 0.4734, 0.3175, 0.0704], ["O", 0.5909, 0.963, 0.9951], ["Ga", 0.6958, 0.7072, 0.1405], ["O", 0.5475, 0.3046, 0.2278], ["O", 0.76, 0.1546, 0.0898], ["O", 0.4449, 0.0565, 0.4762], ["Ga", 0.1394, 0.636, 0.8134], ["Ti", 0.9644, 0.3605, 0.327], ["O", 0.9615, 0.3576, 0.7689], ["Ga", 0.3035, 0.7563, 0.5699], ["O", 0.5761, 0.4376, 0.0075], ["O", 0.3327, 0.5652, 0.0279], ["O", 0.1918, 0.4912, 0.8512], ["O", 0.958, 0.9572, 0.1238], ["O", 0.6611, 0.1967, 0.4434], ["O", 0.8159, 0.0654, 0.7862], ["O", 0.7148, 0.5289, 0.8249], ["Ti", 0.8039, 0.1259, 0.412], ["O", 0.5537, 0.6832, 0.9937], ["O", 0.5546, 0.8643, 0.4272], ["O", 0.8862, 0.215, 0.3172], ["Ti", 0.9676, 0.994, 0.7747], ["Ti", 0.2338, 0.6785, 0.0898], ["Ga", 0.6145, 0.0916, 0.1012], ["O", 0.8661, 0.5134, 0.6263], ["O", 0.3724, 0.1224, 0.8152], ["O", 0.9934, 0.3178, 0.5029], ["Ti", 0.2802, 0.0317, 0.4101], ["O", 0.3167, 0.344, 0.1274], ["O", 0.7083, 0.439, 0.4087], ["O", 0.9525, 0.5195, 0.4123], ["Ti", 0.5331, 0.9229, 0.5887]]}, "structure_after_r2scan": {"lattice_angstrom": [[11.089, -0.222, 0.219], [-0.222, 11.362, 0.423], [0.219, 0.423, 11.751]], "sites_fractional": [["Ti", 0.3508, 0.5841, 0.3628], ["O", 0.9557, 0.8771, 0.9014], ["O", 0.2889, 0.4301, 0.3941], ["Ti", 0.6388, 0.9042, 0.2846], ["Ga", 0.8626, 0.7432, 0.8813], ["Ti", 0.4969, 0.1941, 0.3852], ["O", 0.8091, 0.7155, 0.5218], ["Ga", 0.2571, 0.3203, 0.2827], ["Ga", 0.0135, 0.4586, 0.5686], ["O", 0.2131, 0.7273, 0.7114], ["Ga", 0.7244, 0.5188, 0.0178], ["O", 0.2425, 0.9693, 0.2645], ["O", 0.4205, 0.3737, 0.6736], ["Ga", 0.235, 0.0817, 0.8709], ["Ga", 0.0467, 0.2651, 0.8857], ["Ga", 0.4691, 0.5488, 0.9397], ["O", 0.8727, 0.1287, 0.5428], ["O", 0.6382, 0.528, 0.6204], ["Ga", 0.3675, 0.2956, 0.8115], ["O", 0.4787, 0.6019, 0.7876], ["O", 0.1214, 0.539, 0.0892], ["O", 0.2467, 0.6693, 0.2703], ["O", 0.2047, 0.2396, 0.843], ["Ti", 0.0874, 0.8848, 0.0134], ["O", 0.386, 0.8681, 0.6317], ["O", 0.9356, 0.8955, 0.6638], ["Ga", 0.5087, 0.0204, 0.8347], ["O", 0.9904, 0.1094, 0.9166], ["O", 0.796, 0.9878, 0.3134], ["O", 0.8649, 0.4469, 0.9804], ["O", 0.9022, 0.4527, 0.2174], ["O", 0.3316, 0.1846, 0.3305], ["O", 0.1343, 0.0681, 0.4613], ["O", 0.7744, 0.7803, 0.264], ["Ti", 0.7308, 0.1078, 0.6466], ["Ti", 0.7882, 0.8267, 0.6153], ["O", 0.1696, 0.4785, 0.6045], ["O", 0.7566, 0.7567, 0.7672], ["O", 0.6038, 0.7794, 0.6312], ["O", 0.0242, 0.8412, 0.3521], ["Ga", 0.7924, 0.5545, 0.5092], ["O", 0.795, 0.6808, 0.0168], ["O", 0.4948, 0.5667, 0.3056], ["O", 0.0974, 0.3298, 0.282], ["Ti", 0.2274, 0.4346, 0.0013], ["Ti", 0.4929, 0.8252, 0.0156], ["O", 0.6955, 0.5464, 0.1774], ["O", 0.72, 0.9658, 0.5485], ["Ti", 0.1744, 0.824, 0.3021], ["O", 0.0811, 0.3266, 0.0257], ["Ga", 0.9833, 0.4392, 0.0864], ["O", 0.3786, 0.3937, 0.9248], ["O", 0.4739, 0.3128, 0.4798], ["Ga", 0.6158, 0.4596, 0.297], ["O", 0.2224, 0.2507, 0.5705], ["O", 0.9674, 0.6299, 0.8285], ["Ti", 0.0652, 0.1738, 0.5522], ["O", 0.5729, 0.0399, 0.2344], ["O", 0.1664, 0.75, 0.9443], ["O", 0.4118, 0.8823, 0.8678], ["O", 0.3617, 0.6217, 0.5084], ["O", 0.1713, 0.9653, 0.7866], ["O", 0.575, 0.0276, 0.6889], ["Ga", 0.906, 0.881, 0.2604], ["O", 0.1115, 0.7936, 0.146], ["O", 0.3523, 0.7931, 0.0904], ["O", 0.0431, 0.1312, 0.6994], ["O", 0.4927, 0.1958, 0.0374], ["O", 0.1962, 0.0005, 0.0091], ["Ga", 0.2895, 0.8579, 0.7715], ["Ti", 0.6238, 0.6345, 0.7311], ["Ti", 0.5828, 0.3748, 0.5822], ["Ti", 0.8775, 0.4863, 0.8087], ["O", 0.6691, 0.2658, 0.6514], ["O", 0.5908, 0.8216, 0.1534], ["Ga", 0.8864, 0.0701, 0.0352], ["Ti", 0.2926, 0.3894, 0.5603], ["O", 0.2483, 0.8424, 0.4452], ["Ga", 0.4794, 0.329, 0.105], ["O", 0.5816, 0.9816, 0.9708], ["Ga", 0.7066, 0.7064, 0.1496], ["O", 0.5472, 0.3163, 0.2554], ["O", 0.7603, 0.1462, 0.0681], ["O", 0.4334, 0.0468, 0.4639], ["Ga", 0.1342, 0.6426, 0.8335], ["Ti", 0.9582, 0.3755, 0.34], ["O", 0.9579, 0.3544, 0.7931], ["Ga", 0.2958, 0.7478, 0.568], ["O", 0.5708, 0.4505, 0.0215], ["O", 0.3292, 0.5786, 0.022], ["O", 0.1762, 0.4942, 0.8654], ["O", 0.9513, 0.9469, 0.1142], ["O", 0.6478, 0.162, 0.4418], ["O", 0.809, 0.059, 0.7674], ["O", 0.7187, 0.5343, 0.8381], ["Ti", 0.7967, 0.1152, 0.4058], ["O", 0.553, 0.6935, 0.9746], ["O", 0.5579, 0.8611, 0.4158], ["O", 0.8665, 0.2364, 0.3272], ["Ti", 0.9697, 0.9966, 0.7686], ["Ti", 0.2277, 0.6789, 0.0961], ["Ga", 0.6029, 0.0951, 0.081], ["O", 0.8777, 0.507, 0.6465], ["O", 0.3951, 0.1334, 0.8249], ["O", 0.0066, 0.3157, 0.5053], ["Ti", 0.2773, 0.0274, 0.4], ["O", 0.3208, 0.3667, 0.1414], ["O", 0.6857, 0.4448, 0.439], ["O", 0.9396, 0.5146, 0.4333], ["Ti", 0.5406, 0.9146, 0.5625]]}, "run_times": ["r²SCAN and HSE06 on the channel in our DFT code, 2 runs (3 to 12 atoms): 10 to 58 s each on 16 vCPUs (AMD EPYC).", "melt, quench and vibrations of the glass with PET-MAD, 6 runs (110 atoms): 2,395 to 4,242 s each on 4 vCPUs (AMD EPYC).", "r²SCAN relaxation of the glass in our DFT code, 6 runs (110 atoms): 220 to 949 s each on 16 vCPUs (AMD EPYC, Intel Xeon).", "levels of the glass in our DFT code, once with HSE06 and twice with dielectric-dependent PBE0, 6 runs (110 atoms): 337 to 811 s each on 16 vCPUs (AMD EPYC, Intel Xeon).", "melt and quench of the film with PET-MAD, 16 runs (144 atoms): 2,376 to 3,022 s each on 4 vCPUs (AMD EPYC).", "relaxation of the sheet on the film with PET-MAD and D3, 16 runs (180 atoms): 436 to 710 s each on 4 vCPUs (AMD EPYC).", "r²SCAN+rVV10 relaxation of the stack in our DFT code, 16 runs (180 atoms): 80 to 238 s each on 16 vCPUs (AMD EPYC, Intel Xeon)."]}